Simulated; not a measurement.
{"formula": "Au7GaAl2", "space_group": "C2/c", "property": "plasma frequency and Fermi velocity", "method": {"name": "r²SCAN", "program": "The DFT code and BoltzTraP2 26.3.1", "known_error": "In our tests on 28 metals, its plasma frequencies missed the measured ones by 13% in the median and were mostly too high, most of all in the magnets Fe and FeSn, at 1.7 and 2.6 times the measured."}, "notes": ["The sums over the Fermi surface are at 300 K, without spin–orbit coupling. The plasma frequency is Drude's, unscreened. All electrons are taken to have one mean free path λ, which isn't calculated. Correlations that make electrons heavier are left out."], "caution": "Some of these results are doubtful; see the notes after them.", "structure": {"cell": {"a": 13.36, "b": 5.373, "c": 10.696, "beta": 114.65}, "sites": [["Au", "4e", 0, 0.0885, 0.25], ["Au", "8f", 0.0917, 0.3125, 0.5745], ["Au", "8f", 0.1305, 0.1941, 0.9959], ["Au", "8f", 0.1938, 0.3805, 0.3599], ["Ga", "4e", 0, 0.5836, 0.25], ["Al", "8f", 0.2076, 0.0793, 0.8044]], "relaxed_in": "r²SCAN", "starting_structure": "a calculated one from the Alexandria database"}, "values": {"plasma_frequency_eV": 4.65, "rms_fermi_velocity_1e5_m_per_s": 7.49, "resistivity_times_mean_free_path_1e-16_ohm_m2": 18.3, "lowest_plasma_frequency_eV": 4.51, "highest_plasma_frequency_eV": 4.8, "resistivity_times_mean_free_path_along_best_axis_1e-16_ohm_m2": 17.6, "resistivity_times_mean_free_path_along_worst_axis_1e-16_ohm_m2": 19.0}, "ground_state": {"method": "r²SCAN", "program": "dft", "energy_above_hull_meV_per_atom": 55, "magnetic_order": "none"}, "notes_on_the_results": {"notes": ["The plasma frequency is 4.80 eV along [101], 4.65 along b and 4.51 at 14° from [10−1], with a root mean square of 4.65. On their own k-mesh, these sums have 0.26 states per eV and atom at the Fermi level.", "The resistivity times λ is 17.6 × 10⁻¹⁶ Ω m² at 20° from the normal to the bc plane, 18.4 along b and 19.0 at 20° from c, with a harmonic mean of 18.3.", "These figures aren't quite converged: between the two densest k-meshes that were used, the lowest, the middle and the highest plasma frequency differ by 0.08, 0.13 and 0.28 eV, and their root mean square by 4%.", "A check of the slopes at some points suggests that the interpolation makes the plasma frequency about 3% too low."]}, "run_times": {"this_property": ["r²SCAN single point with band energies, 32 runs (20 atoms, 144 k-points): from 13 s (bands at 69 k-points) to 2.2 min (bands at 620 k-points) on 16 vCPUs, summing to 43 min.", "BoltzTraP2, band interpolation and Boltzmann transport, 4 runs (20 atoms): from 8 s (7 bands, 69 irreducible k-points) to 17 s (8 bands, 1,256 irreducible k-points) on 4 vCPUs (AMD EPYC), summing to 47 s.", "BoltzTraP2, band interpolation and Boltzmann transport, 2 runs (20 atoms, 8 bands): 34 s (3,588 irreducible k-points) and 7.0 min (9,928 irreducible k-points) on 32 vCPUs.", "Together these used 16 vCPU-hours."]}}